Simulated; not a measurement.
{"step": "Ti(NH3)F2* → Ti(NH2)(HF)F*", "face": "TiN(100)", "about": "Part of a network of reactions for the thermal atomic layer deposition of TiN on itself. The slab was cut from the crystal at rev-vdW-DF2's lattice (a = 4.230 Å), and is 6.4 Å thick, with its lowest 50% of atoms held and N and Ti outermost. In rev-vdW-DF2 it had the lowest surface energy of 6 endings with the film's own formula, of 6 low-index faces that aren't polar, each in its smallest cell. In rev-vdW-DF2's tests of this slab with Cl, CO and an adatom, a finer k-mesh than the energies' moved an energy of adsorption by up to 0.03 eV (1.4%), a wider cell (where the site was the same) by 0.010 eV (0.5%), and more held layers by 0.12 eV (6.2%), where the percentages are of those energies' mean size. Its low work function can bring the program's warning of density in the vacuum, but 7.5 Å more vacuum moved the energies of NH₃, NH₂ and Br by under 0.001 eV (0.1% of their binding). Vibrations are taken on a rigid slab, so by the reduced mass the stretch of a bond to one of its N, other than H's, can be a quarter or more too low.", "method": "Plane-wave PAW DFT in our DFT code. rev-vdW-DF2 made the structures and vibrations, from starts that learned potentials proposed, and r²SCAN+rVV10, optB88-vdW and RPBE are single points on those structures. optB88-vdW is close kin to rev-vdW-DF2, so their agreement shows little, and RPBE has no dispersion, so it binds large fragments too weakly. A star marks what is adsorbed. Each fragment is alone in its cell on a clean face, where a film that grows is crowded and rough. Energies are electronic, with no zero-point energy unless they say so. The slab is Ti48N48, with its lowest 48 atoms held, in a cell of 1.07 nm² by 25 Å, with a dipole correction. Its k-mesh is 2×2 shifted for structures and 3×3 for energies, which are extrapolated from a Gaussian smearing of 0.2 eV. Each energy had a search for lower electronic states. rev-vdW-DF2's also tested for a magnet, and the other methods have spin only where it found one. Wavenumbers are with the slab held still, so by the reduced mass the stretch of a bond to one of its atoms is too low, by up to about half where that atom is much the lighter. Reactants and products are each at their lowest found, and apart, from runs that aren't among those timed here. Atoms count as bonded within 1.22 times the sum of their covalent radii plus 0.1 Å, and hollows of different stacking aren't told apart.", "search": "The learned potential PET-MAD began 36 scans and 80 guesses with the bonds half made, and refined the lowest. DFT tried 1 of the lowest paths, and a lower one may exist. Moves between sites and conformers are taken to be faster than the step. One calculator jumped between all these structures, which is the likely cause of any warning on its trajectory's energy.", "known_errors": ["Against 15 barriers of small molecules on Ru, Rh, Ir and NiAl, derived from measurements (three are those of functionals that match molecular beams, one of them RPBE), the mean absolute error was 0.41 eV (46% of the mean size) in rev-vdW-DF2, 0.50 (55%) in r²SCAN+rVV10, 0.35 (39%) in optB88-vdW and 0.16 (18%) in RPBE. On average rev-vdW-DF2 put the 7 from the gas 0.56 eV (77%) too low, the 5 splittings on the surface 0.29 eV (31%) too low and the 3 recombinations 0.28 eV (22%) too high. In rev-vdW-DF2, 29 differences between them of over 0.2 eV (0.87 on average) were 58% off, and 86% had the right sign. So rev-vdW-DF2 missed our pass mark (0.2 eV and 25%, with differences under 50% off and 85% right in sign). RPBE met it. Trends between faces are barely tested. No measured case had a halogen, a precursor or a large ligand, or was on Mo or a silicide.", "In all 26 whole reactions that were checked against tabulated enthalpies (of metal halides, carbonyls and RuO₄), all four methods put the way from the gaseous precursor to the film too far uphill, by a mean 1.6 to 1.9 eV a molecule (47% to 57% of the mean size). Their spread doesn't show this error, and how it's shared among the steps is unknown.", "A random 162 steps were searched again on PET-MAD alone, about three times as hard and from another seed. In rev-vdW-DF2 its top was over 0.1 eV lower (about 14% of a typical barrier) in 24, and that much higher in 11. Only 10 of the lower ones were converged saddles that lead to the products, and those were at most 0.5 eV lower.", "As a test of the program alone, VASP made r²SCAN+rVV10 single points on the same structures for 1099 steps of smaller fragments without spin. Its barriers differed from our DFT code's by a mean 0.004 eV (0.6% of their mean size), and by at most 0.03."], "outcome": "On the lowest proposed path DFT couldn't converge this step's saddle, so the barrier is only an estimate, which may be too high or too low. The top is no stationary point: DFT relaxed it with its reacting coordinates held where PET-MAD's path was highest, and with springs on any other bond within the adsorbate that was about to part. Its distances from the slab were held too, as a first relaxation slid away from that point or was otherwise unsound. ", "reaction_energy_eV": {"rev-vdW-DF2": 1.37, "r²SCAN+rVV10": 1.43, "optB88-vdW": 1.41, "RPBE": 1.45, "range": "0.08 eV, 6% of their mean size (0.06 eV without RPBE)", "signs": "agree"}, "in_rev-vdW-DF2": {"apart": {"Ti(NH3)F2*": "Ti to 1 N and 4 Ti; F to 1 Ti (×2)", "Ti(NH2)(HF)F*": "Ti to 1 N and 4 Ti; F to 1 Ti; N to 1 Ti"}, "at_the_top": {"bonds_to_the_slab_Å": {"Ti1–N(s)": [1.92], "Ti1–Ti(s)": [2.69, 2.83, 3.19, 3.25], "F3–Ti(s)": [2.17], "N4–Ti(s)": [2.22]}, "own_bonds_Å": {"Ti1–F2": 2.33, "Ti1–F3": 1.89, "Ti1–N4": 2.01, "N4–H5": 1.02, "F2–H6": 0.94, "N4–H7": 1.03}, "bader_charge_e": 0.08, "bader_charges_e": {"Ti1": 1.53, "F2": -0.78, "F3": -0.74, "N4": -1.25, "H5": 0.34, "H6": 0.67, "H7": 0.31}, "work_function_eV": {"clean": 3.17, "with_it": 3.07}, "d_band_centre_of_the_bonded_atoms_when_clean_eV": 0.79, "moment_of_the_cell_μB": 0.63, "largest_move_of_a_slab_atom_Å": 0.15, "wavenumbers_cm-1": "548i 376i 50 90 95 124 164 185 223 241 305 326 510 525 549 576 607 1481 3295 3404 3635", "structure_Å": "Ti1 0.00 0.00 1.92; F2 -2.11 -0.33 2.83; F3 1.75 0.69 2.11; N4 0.04 -1.99 2.20; H5 0.91 -2.39 2.56; H6 -2.54 -1.10 2.49; H7 -0.73 -2.57 2.54; Ti(s) -0.71 2.42 -0.12; Ti(s) 1.90 0.71 -0.06; Ti(s) -2.42 -0.13 -0.16; Ti(s) 0.15 -1.86 -0.01; N(s) -0.27 0.27 0.03"}}, "run_times": ["a search for a fragment's poses with the learned potential PET-MAD (103 atoms): 740 s on 16 vCPUs (Intel Xeon).", "a search for a step's saddles with the learned potential PET-MAD (103 atoms): 4,865 s on 16 vCPUs (Intel Xeon).", "rev-vdW-DF2 search for a saddle and its ends in our DFT code, with the learned potential PET-MAD choosing the steps (103 atoms): 680 s on 16 vCPUs (AMD EPYC).", "rev-vdW-DF2 relaxation of a slab in our DFT code (96 atoms): 72 s on 16 vCPUs (Intel Xeon).", "rev-vdW-DF2 single point on a slab in our DFT code, with a search for lower electronic states, 2 runs (96 atoms): 53 to 339 s each on 16 vCPUs (AMD EPYC, Intel Xeon).", "r²SCAN+rVV10 single point on a slab in our DFT code, with a search for lower electronic states (96 atoms): 141 s on 16 vCPUs (AMD EPYC).", "optB88-vdW single point on a slab in our DFT code, with a search for lower electronic states (96 atoms): 53 s on 16 vCPUs (AMD EPYC).", "RPBE single point on a slab in our DFT code, with a search for lower electronic states (96 atoms): 125 s on 16 vCPUs (Intel Xeon).", "rev-vdW-DF2 relaxation of a held top in our DFT code, with the learned potential PET-MAD choosing the steps (103 atoms): 524 s on 16 vCPUs (Intel Xeon).", "rev-vdW-DF2 single point on a slab in our DFT code, with a search for lower electronic states (103 atoms): 208 s on 32 vCPUs (AMD EPYC).", "r²SCAN+rVV10 single point on a slab in our DFT code, with a search for lower electronic states (103 atoms): 329 s on 32 vCPUs (AMD EPYC).", "optB88-vdW single point on a slab in our DFT code, with a search for lower electronic states (103 atoms): 353 s on 32 vCPUs (AMD EPYC).", "RPBE single point on a slab in our DFT code, with a search for lower electronic states (103 atoms): 182 s on 32 vCPUs (AMD EPYC).", "rev-vdW-DF2 force constants of an adsorbate by finite differences in our DFT code, 2 runs (103 atoms): 560 to 2,253 s each on 16 vCPUs (AMD EPYC, Intel Xeon)."]}